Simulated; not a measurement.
{"series": "Permittivity and gap: Ruddlesden–Popper Srₙ₊₁TiₙO₃ₙ₊₁, as a (001) film at −0.5% biaxial strain", "what_changes": "n", "about": "These values are gathered from the members' own records, and the series may have further members that aren't given here. A pair of members is compared in the methods that have both. The methods disagree on it if two put it in opposite orders, each by more than any stated margin, and it's otherwise too close to tell if one is within that margin. Signs are counted likewise. A percentage is null where the mean size is within the margin. Agreement between methods doesn't show that they're right.", "quantities": [{"quantity": "1000 over the static permittivity normal to the film", "methods_and_checks": [{"for": ["1", "2", "3", "4"], "about": "DFT in VASP at 0 K, in small ordered cells, from structures that the learned potential PET-MAD proposed. Each functional has its own relaxations. A ferroelectric cell's permittivity is that of one frozen domain. So a dopant or strain that makes it more polar can lower it here, and yet raise it at room temperature, by bringing the Curie point nearer. No such permittivity has a check against measurements. Of the checks against measurements that bear on such cells, r²SCAN+rVV10 passed 2 and missed 3, as the members' records say."}, {"for": ["∞, the perovskite"], "about": "DFT in VASP at 0 K, in small ordered cells, from structures that the learned potential PET-MAD proposed. Each functional has its own relaxations. A ferroelectric cell's permittivity is that of one frozen domain. So a dopant or strain that makes it more polar can lower it here, and yet raise it at room temperature, by bringing the Curie point nearer. No such permittivity has a check against measurements. Of the checks against measurements that bear on such cells, r²SCAN+rVV10 passed 2 and missed 3, as the members' records say. Undoped SrTiO₃ is slightly ferroelectric here in r²SCAN+rVV10 and PBEsol, but not in the LDA, so a change that undoes this can raise its permittivity. The real crystal isn't polar even when cold, because of its ions' quantum motion, which is left out here."}], "agreement": {"margin": 0.5, "all methods": {"on_each_pair's_order": {"agree": 10, "disagree": 0}}, "LDA against r²SCAN+rVV10": {"on_each_pair's_order": {"agree": 10, "disagree": 0}, "mean_difference": 0.34, "mean_absolute_difference_as_percent_of_the_mean_size": 6.9}}}, {"quantity": "1000 over the mean static permittivity", "methods_and_checks": [{"for": ["1", "2", "3", "4"], "about": "DFT in VASP at 0 K, in small ordered cells, from structures that the learned potential PET-MAD proposed. Each functional has its own relaxations. A ferroelectric cell's permittivity is that of one frozen domain. So a dopant or strain that makes it more polar can lower it here, and yet raise it at room temperature, by bringing the Curie point nearer. No such permittivity has a check against measurements. Of the checks against measurements that bear on such cells, r²SCAN+rVV10 passed 2 and missed 3, as the members' records say."}, {"for": ["∞, the perovskite"], "about": "DFT in VASP at 0 K, in small ordered cells, from structures that the learned potential PET-MAD proposed. Each functional has its own relaxations. A ferroelectric cell's permittivity is that of one frozen domain. So a dopant or strain that makes it more polar can lower it here, and yet raise it at room temperature, by bringing the Curie point nearer. No such permittivity has a check against measurements. Of the checks against measurements that bear on such cells, r²SCAN+rVV10 passed 2 and missed 3, as the members' records say. Undoped SrTiO₃ is slightly ferroelectric here in r²SCAN+rVV10 and PBEsol, but not in the LDA, so a change that undoes this can raise its permittivity. The real crystal isn't polar even when cold, because of its ions' quantum motion, which is left out here."}], "agreement": {"margin": 0.4, "all methods": {"on_each_pair's_order": {"agree": 10, "disagree": 0}}, "LDA against r²SCAN+rVV10": {"on_each_pair's_order": {"agree": 10, "disagree": 0}, "mean_difference": 0.9, "mean_absolute_difference_as_percent_of_the_mean_size": 9.6}}}, {"quantity": "the permittivity between fields of ±1 MV/cm normal to the film", "methods_and_checks": ["DFT in VASP at 0 K, in small ordered cells, from structures that the learned potential PET-MAD proposed. Each functional has its own relaxations. Of the checks against measurements that bear on such cells, r²SCAN+rVV10 passed none and missed 1, as the members' records say."], "agreement": {"margin": 6.1, "all methods": {"on_each_pair's_order": {"agree": 10, "disagree": 0}}, "LDA against r²SCAN+rVV10": {"on_each_pair's_order": {"agree": 10, "disagree": 0}, "mean_difference": -11.3, "mean_absolute_difference_as_percent_of_the_mean_size": 14.4}}}, {"quantity": "the gap, in eV", "methods_and_checks": ["DFT in VASP at 0 K, in small ordered cells, from structures that the learned potential PET-MAD proposed. Each functional has its own relaxations, but for the hybrids and any G₀W₀, which are on the r²SCAN+rVV10 structures. Of the checks against measurements that bear on such cells, HSE06 passed 1 and missed none, as the members' records say."], "agreement": {"margin": 0.02, "all methods": {"on_each_pair's_order": {"agree": 6, "disagree": 2, "too_close_to_tell": 2}}, "LDA against r²SCAN+rVV10": {"on_each_pair's_order": {"agree": 9, "disagree": 0, "too_close_to_tell": 1}, "mean_difference": -0.412, "mean_absolute_difference_as_percent_of_the_mean_size": 17.4}, "HSE06 against r²SCAN+rVV10": {"on_each_pair's_order": {"agree": 9, "disagree": 0, "too_close_to_tell": 1}, "mean_difference": 1.13, "mean_absolute_difference_as_percent_of_the_mean_size": 47.6}, "dielectric-dependent hybrid against r²SCAN+rVV10": {"on_each_pair's_order": {"agree": 7, "disagree": 1, "too_close_to_tell": 2}, "mean_difference": 1.2, "mean_absolute_difference_as_percent_of_the_mean_size": 50.7}}}]}